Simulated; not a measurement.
{"material": "amorphous SiO₂/largely crystalline HfO₂ with an oxide layer of 75% Sr and 25% Mg", "family": "dipole layers between amorphous silica and largely crystalline hafnia", "design": {"dopant": "Mg", "codopant": "Sr", "share": 75}, "added_cations_1e14_per_cm2": {"Mg": 1.81, "Sr": 5.44}, "method": "Learned potentials made this structure. NEP89 quenched the two films, and PET-MAD relaxed them, and then, with every mass set to 25 u, melted the middle of the stack at 5000 K, held it at 3200 K for 4.5 ps, cooled it to 1400 K in 9 ps and then to 100 K, and relaxed it. r²SCAN at 500 eV (PAW, Γ point, dipole correction) then relaxed it for up to 12 steps, towards 0.12 eV/Å. Atoms tagged 0 stayed where the potentials put them, and those tagged 2 moved as one body. The undoped stacks' and crystalline oxides' values were calculated beforehand in the DFT code, with the same PAW files. A threshold shift is the vacuum step of a blank, which is the same stack with a layer of HfO₂, less this stack's.", "check_against_measurements": "This method missed its check: for six elements, differences between mean shifts were 0.32 V off, where 0.25 was allowed and predicting no change gives 0.44. That supports a large change's direction, and not its size. The other quantities are unchecked. Measured with Sr alone, in other stacks: the most negative of five caps of unknown dose (Kirsch et al., Applied Physics Letters, 2008), whose shifts were 0.25 to 0.6 V in size (Sivasubramani et al., VLSI Symposium 2007).", "limits": "There is no silicon channel, gate metal or fixed charge, and the layer was put at the interface by hand. The potentials have no explicit long-range electrostatics. PET-MAD's energies favour large dipoles more than r²SCAN's do, so it probably exaggerates differences between layers. The slab's free faces can set its gap. The melt's height is fixed by an assumed volume for each oxide, which the added thickness mostly repeats.", "note": "This is one small glass. Its step scatters from glass to glass by 0.6 to 1.2 V, depending on the layer, so only the mean of many is a prediction. A state's shares are as the DFT code divides it among the atoms, and another division would give other shares.", "zero_of_the_shifts": "The blank only adds HfO₂ to HfO₂, which should shift nothing, yet its vacuum step lies 0.26 ± 0.05 V from that of the stack with no layer, for an unknown cause. So the zero of these shifts is unsure by about that much, and those from the blank were mostly more negative than the measured ones.", "threshold_shift_of_all_cells_V": {"mean": -1.016, "standard_error": 0.078, "cells": 127, "mean_from_the_stack_with_no_layer": -0.744}, "r2SCAN": {"vacuum_step_hafnia_less_silica_eV": -0.406, "slab_gap_eV": 4.302, "highest_filled_state_shares": {"Si": 0.02, "O": 0.96, "Hf": 0.01, "Sr": 0.02, "Mg": 0.0}, "lowest_empty_state_shares": {"Si": 0.21, "O": 0.66, "Hf": 0.03, "Sr": 0.08, "Mg": 0.03}, "threshold_shift_V": -1.426, "largest_force_left_eV_per_angstrom": 0.118, "dopants": {"Mg": {"effective_coordination_number": 4.09, "oxygen_bond_angstrom": 1.992, "share_of_its_oxygens_on_Si": 0.88, "share_of_its_oxygens_on_Hf": 0.25}, "Sr": {"effective_coordination_number": 5.28, "oxygen_bond_angstrom": 2.549, "share_of_its_oxygens_on_Si": 0.71, "share_of_its_oxygens_on_Hf": 0.33}}, "Si_O_Si_bridges": 41, "oxygens_on_one_Si": 14, "O_O_bonds": 0}, "structure_from_the_learned_potentials": {"cell_angstrom": [10.5, 10.5, 29.0], "elements": "Si O O O O Si O Si O O O O O O O O Si O O O O Si Si O Si Si Si Si O O O O O O O O O Si O O O Si Si O O O Si O Si Si Si Si O O Si O O O O O O O Si Si O O Si Si O Si O O Hf O O O Hf O O Hf O Hf Hf Hf O O O Hf Hf Hf O O O O O O O O O O O Hf O Hf Hf O O O Hf Hf O Hf O Hf O O O O O Hf Hf O O O O O Hf O O O O Hf Hf O Hf O O O O O O O Hf Hf O O O O Sr O Sr Mg Sr O O O Mg Sr Sr Sr", "tags": "1111100110011010000000000111011101111111110010011001101101101011000000012121111111212112121212121221222211211111112122222122211122122111222212221111111111111111", "positions_angstrom": [[3.651, 8.111, 15.617], [6.447, 4.704, 11.75], [6.132, 10.383, 12.825], [2.885, 6.546, 12.012], [2.552, 10.294, 12.577], [8.188, 0.898, 6.863], [1.486, 5.811, 5.214], [2.667, 0.588, 11.201], [0.312, 7.172, 11.472], [5.612, 6.841, 7.211], [10.018, 4.666, 8.474], [8.339, 3.535, 10.202], [1.386, 5.335, 14.795], [2.063, 1.444, 7.834], [8.845, 8.776, 10.445], [3.98, 1.221, 5.886], [5.26, 0.381, 6.456], [0.76, 6.857, 7.53], [5.217, 0.581, 8.057], [10.128, 4.132, 5.967], [8.543, 2.496, 7.19], [6.962, 6.324, 8.009], [1.515, 7.2, 6.123], [6.756, 0.891, 6.051], [4.861, 9.972, 9.165], [1.546, 6.073, 11.316], [9.174, 2.181, 10.543], [8.15, 4.269, 15.573], [9.312, 0.175, 5.889], [2.374, 2.179, 11.477], [8.537, 6.077, 10.897], [1.134, 4.588, 11.914], [3.102, 7.544, 6.337], [8.267, 1.032, 13.813], [4.052, 0.11, 10.434], [2.718, 7.948, 14.257], [6.266, 9.399, 9.808], [0.862, 3.869, 15.124], [1.537, 0.048, 10.135], [10.129, 1.546, 9.332], [6.587, 5.45, 9.32], [6.073, 4.104, 13.229], [1.259, 4.335, 5.928], [4.125, 8.691, 8.472], [1.672, 5.781, 9.724], [7.865, 5.227, 7.144], [2.407, 1.551, 6.204], [8.746, 7.913, 12.92], [9.189, 7.428, 11.468], [0.943, 5.465, 8.351], [9.067, 4.085, 7.222], [7.782, 9.132, 9.216], [6.172, 2.461, 13.017], [0.387, 9.993, 7.753], [7.12, 1.132, 12.68], [7.591, 2.904, 16.299], [1.448, 0.438, 5.508], [8.03, 1.188, 11.211], [4.704, 4.684, 13.77], [7.754, 7.709, 8.442], [10.263, 2.339, 11.758], [8.077, 10.421, 8.208], [7.487, 4.9, 10.562], [1.174, 3.024, 12.241], [0.643, 8.482, 5.571], [5.111, 9.277, 6.132], [0.287, 9.986, 6.13], [4.492, 8.036, 7.015], [2.027, 2.975, 5.47], [0.948, 0.635, 8.754], [1.867, 4.512, 7.431], [1.226, 2.819, 13.858], [8.531, 9.709, 22.247], [8.817, 2.666, 20.156], [4.65, 9.702, 23.734], [6.366, 0.981, 18.034], [10.259, 0.881, 19.622], [8.903, 1.013, 18.178], [8.874, 6.224, 20.089], [2.66, 6.395, 18.273], [6.15, 6.15, 19.915], [5.192, 7.94, 19.727], [0.696, 0.947, 23.344], [2.422, 9.734, 18.365], [7.416, 0.96, 21.964], [9.045, 7.88, 18.002], [1.119, 0.823, 17.981], [5.948, 0.955, 23.358], [7.61, 6.115, 18.374], [3.288, 6.193, 22.253], [6.145, 9.723, 19.826], [1.841, 9.695, 23.772], [6.076, 2.694, 19.928], [4.65, 6.196, 23.735], [6.326, 4.445, 18.144], [1.843, 6.192, 23.772], [3.364, 4.432, 18.178], [7.096, 6.208, 23.786], [1.846, 2.693, 23.771], [0.894, 9.631, 19.82], [4.7, 4.452, 21.77], [0.699, 7.945, 23.349], [4.697, 0.95, 21.772], [0.698, 4.445, 23.348], [2.357, 2.574, 18.212], [3.555, 9.862, 20.112], [4.654, 2.704, 23.727], [8.036, 5.76, 16.266], [7.517, 2.711, 18.446], [10.293, 7.9, 19.532], [1.45, 3.151, 16.454], [4.973, 0.956, 19.641], [0.886, 5.953, 19.32], [10.137, 4.413, 19.736], [9.943, 0.959, 21.76], [3.542, 2.665, 20.07], [9.948, 7.954, 21.765], [4.701, 7.944, 21.775], [9.901, 9.708, 23.718], [5.947, 4.455, 23.36], [8.534, 6.208, 22.253], [3.614, 6.212, 20.089], [7.419, 7.956, 21.967], [7.096, 2.706, 23.78], [7.093, 9.706, 23.777], [7.758, 9.848, 16.292], [4.913, 4.42, 19.64], [2.957, 9.492, 16.232], [2.17, 0.945, 21.956], [9.902, 6.203, 23.726], [0.844, 2.801, 19.538], [8.532, 2.709, 22.249], [3.286, 9.696, 22.255], [8.888, 9.654, 20.023], [7.624, 9.677, 18.272], [3.798, 8.092, 18.344], [9.945, 4.457, 21.764], [2.174, 7.943, 21.963], [7.418, 4.462, 21.969], [2.17, 4.444, 21.958], [3.672, 1.023, 18.034], [9.904, 2.705, 23.72], [5.949, 7.952, 23.362], [3.286, 2.696, 22.25], [6.532, 7.864, 18.061], [1.272, 7.978, 17.939], [3.319, 6.672, 16.318], [7.361, 4.505, 14.164], [6.1, 0.85, 15.527], [5.118, 8.421, 15.025], [9.671, 1.076, 15.858], [2.082, 9.852, 14.42], [4.487, 8.612, 12.47], [9.722, 3.866, 15.24], [8.914, 4.353, 18.224], [0.242, 9.741, 14.721], [3.101, 5.835, 13.929], [7.372, 7.832, 15.062], [0.407, 7.506, 15.632], [9.891, 10.153, 12.577]]}, "structure_after_r2SCAN": {"cell_angstrom": [10.5, 10.5, 29.0], "elements": "Si O O O O Si O Si O O O O O O O O Si O O O O Si Si O Si Si Si Si O O O O O O O O O Si O O O Si Si O O O Si O Si Si Si Si O O Si O O O O O O O Si Si O O Si Si O Si O O Hf O O O Hf O O Hf O Hf Hf Hf O O O Hf Hf Hf O O O O O O O O O O O Hf O Hf Hf O O O Hf Hf O Hf O Hf O O O O O Hf Hf O O O O O Hf O O O O Hf Hf O Hf O O O O O O O Hf Hf O O O O Sr O Sr Mg Sr O O O Mg Sr Sr Sr", "tags": "1111100110011010000000000111011101111111110010011001101101101011000000012121111111212112121212121221222211211111112122222122211122122111222212221111111111111111", "positions_angstrom": [[4.118, 8.146, 15.434], [6.653, 4.782, 11.773], [6.266, 10.447, 12.734], [3.036, 6.502, 11.936], [2.648, 10.377, 12.526], [8.188, 0.898, 6.863], [1.486, 5.811, 5.214], [2.717, 0.636, 11.143], [0.457, 7.239, 11.396], [5.612, 6.841, 7.211], [10.018, 4.666, 8.474], [8.43, 3.538, 10.181], [1.742, 5.362, 14.713], [2.063, 1.444, 7.834], [8.919, 8.792, 10.379], [3.98, 1.221, 5.886], [5.26, 0.381, 6.456], [0.76, 6.857, 7.53], [5.217, 0.581, 8.057], [10.128, 4.132, 5.967], [8.543, 2.496, 7.19], [6.962, 6.324, 8.009], [1.515, 7.2, 6.123], [6.756, 0.891, 6.051], [4.861, 9.972, 9.165], [1.664, 6.094, 11.272], [9.279, 2.2, 10.537], [8.624, 4.226, 15.434], [9.312, 0.175, 5.889], [2.463, 2.242, 11.282], [8.709, 6.09, 10.76], [1.159, 4.627, 11.838], [3.102, 7.544, 6.337], [8.496, 0.948, 13.709], [4.095, 0.134, 10.408], [3.171, 8.004, 14.089], [6.271, 9.38, 9.8], [1.302, 3.862, 15.012], [1.564, 0.038, 10.122], [10.183, 1.58, 9.291], [6.642, 5.452, 9.332], [6.374, 4.124, 13.242], [1.259, 4.335, 5.928], [4.125, 8.691, 8.472], [1.74, 5.79, 9.677], [7.865, 5.227, 7.144], [2.407, 1.551, 6.204], [8.874, 7.901, 12.821], [9.322, 7.44, 11.371], [0.943, 5.465, 8.351], [9.067, 4.085, 7.222], [7.801, 9.134, 9.209], [6.454, 2.498, 13.0], [0.387, 9.993, 7.753], [7.318, 1.134, 12.625], [8.098, 2.86, 16.165], [1.448, 0.438, 5.508], [8.168, 1.171, 11.146], [5.027, 4.724, 13.808], [7.754, 7.709, 8.442], [10.388, 2.357, 11.738], [8.077, 10.421, 8.208], [7.62, 4.922, 10.529], [1.316, 3.066, 12.139], [0.643, 8.482, 5.571], [5.111, 9.277, 6.132], [0.287, 9.986, 6.13], [4.492, 8.036, 7.015], [2.027, 2.975, 5.47], [0.948, 0.635, 8.754], [1.867, 4.512, 7.431], [1.609, 2.827, 13.722], [9.304, 9.675, 22.044], [9.561, 2.626, 19.949], [5.423, 9.668, 23.531], [7.057, 0.942, 17.89], [10.975, 0.874, 19.415], [9.585, 0.966, 17.986], [9.615, 6.192, 19.899], [3.342, 6.356, 18.057], [6.865, 6.13, 19.75], [5.871, 7.91, 19.505], [1.469, 0.914, 23.141], [3.102, 9.713, 18.198], [8.189, 0.926, 21.761], [9.751, 7.828, 17.808], [1.828, 0.81, 17.815], [6.721, 0.921, 23.155], [8.304, 6.08, 18.236], [4.061, 6.159, 22.05], [6.859, 9.677, 19.639], [2.614, 9.661, 23.569], [6.79, 2.672, 19.754], [5.424, 6.163, 23.532], [7.018, 4.43, 17.982], [2.616, 6.158, 23.569], [4.07, 4.407, 17.951], [7.869, 6.175, 23.583], [2.619, 2.66, 23.568], [1.614, 9.624, 19.658], [5.474, 4.418, 21.567], [1.472, 7.912, 23.146], [5.47, 0.916, 21.569], [1.471, 4.411, 23.145], [3.047, 2.559, 17.993], [4.3, 9.809, 19.901], [5.426, 2.67, 23.524], [8.652, 5.725, 16.121], [8.204, 2.677, 18.286], [11.003, 7.891, 19.359], [1.979, 3.171, 16.308], [5.675, 0.931, 19.444], [1.593, 5.9, 19.07], [10.851, 4.382, 19.527], [10.716, 0.926, 21.558], [4.263, 2.629, 19.848], [10.721, 7.92, 21.562], [5.474, 7.911, 21.572], [10.674, 9.675, 23.516], [6.72, 4.421, 23.157], [9.307, 6.174, 22.05], [4.333, 6.196, 19.864], [8.192, 7.923, 21.764], [7.869, 2.672, 23.577], [7.866, 9.672, 23.574], [8.282, 9.773, 16.138], [5.61, 4.394, 19.44], [3.447, 9.525, 16.062], [2.943, 0.911, 21.753], [10.675, 6.169, 23.523], [1.574, 2.788, 19.345], [9.305, 2.675, 22.046], [4.06, 9.662, 22.052], [9.622, 9.605, 19.818], [8.304, 9.647, 18.116], [4.497, 8.06, 18.075], [10.718, 4.423, 21.561], [2.947, 7.91, 21.76], [8.191, 4.428, 21.766], [2.943, 4.411, 21.755], [4.385, 1.004, 17.796], [10.677, 2.671, 23.518], [6.722, 7.918, 23.159], [4.059, 2.663, 22.047], [7.22, 7.814, 17.87], [1.948, 7.972, 17.788], [3.838, 6.666, 16.064], [7.722, 4.507, 14.099], [6.415, 0.623, 15.488], [5.572, 8.511, 14.859], [10.032, 1.081, 15.627], [2.396, 9.826, 14.356], [4.765, 8.67, 12.318], [10.164, 3.775, 15.055], [9.603, 4.316, 18.028], [0.562, 9.65, 14.639], [3.442, 5.886, 13.881], [7.745, 7.723, 15.004], [0.71, 7.46, 15.68], [10.14, 10.066, 12.521]]}, "run_times": ["melt and quench of 2 cells with the learned potential PET-MAD, 64 runs (160 atoms): 2,063 to 6,401 s each on 4 vCPUs (AMD EPYC, Intel Xeon).", "r²SCAN relaxation, 127 runs (160 atoms): 87 to 799 s each on 16 vCPUs (AMD EPYC, Intel Xeon).", "HSE06 single point, 4 runs (160 atoms): 402 to 529 s each on 16 vCPUs (AMD EPYC)."]}